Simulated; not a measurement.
{"material": "amorphous SiO₂/largely crystalline HfO₂ with an oxide layer of 50% Ge and 50% V, at 3.6×10¹⁴ cations/cm²", "family": "thinner and thicker dipole layers between amorphous silica and largely crystalline hafnia", "design": {"dopant": "V", "codopant": "Ge", "share": 50, "cations": 4}, "added_cations_1e14_per_cm2": {"Ge": 1.81, "V": 1.81}, "method": "Learned potentials made this structure. NEP89 quenched the two films, and PET-MAD relaxed them, and then, with every mass set to 25 u, melted the middle of the stack at 5000 K, held it at 3200 K for 4.5 ps, cooled it to 1400 K in 9 ps and then to 100 K, and relaxed it. r²SCAN in our DFT code at 500 eV (PAW, Γ point, dipole correction) then relaxed it for up to 12 steps, towards 0.12 eV/Å. Atoms tagged 0 stayed where the potentials put them, and those tagged 2 moved as one body. The undoped stacks' and crystalline oxides' values were calculated beforehand in our DFT code, with the same PAW files. A threshold shift is the vacuum step of a blank, which is the same stack with a layer of HfO₂, less this stack's. The blank's layer has as many cations as this one. What HSE06 adds to the blank is taken from a blank with eight. No cell was tested for whether bonds still join the silica to the hafnia.", "check_against_measurements": {"summary": "At these doses this method failed its check, on La, Al and Y. With 4 cations their shifts from the blank were 0.165 V off (root mean square), where predicting no shift gives 0.166, and with 12 they were 0.37 V off, against 0.29. From the stack with no layer, which wasn't the check's zero, they were 0.05 and 0.20 V off. At both doses the three came out in the measured order, and differences between them were 0.04 and 0.31 V off, against 0.26 and 0.47 for predicting none. The measured values were interpolated or scaled from other doses. The other elements, and the gap, thickness and energy, are unchecked.", "properties": {}}, "limits": "There is no silicon channel, gate metal or fixed charge, and the layer was put at the interface by hand. The potentials have no explicit long-range electrostatics. PET-MAD's energies favour large dipoles more than r²SCAN's do, so it probably exaggerates differences between layers. The slab's free faces can set its gap. The melt's height is fixed by an assumed volume for each oxide, which the added thickness mostly repeats.", "zero_of_the_shifts": "The blank only adds HfO₂ to HfO₂, which should shift nothing, yet its vacuum step lies 0.21 ± 0.05 V from that of the stack with no layer, for an unknown cause. So the zero of these shifts is unsure by about that much, and those from the blank were mostly more negative than the measured ones. This layer's mean shift is negative from the blank and positive from the stack with no layer, so the calculation doesn't show which way it moves a threshold.", "cells": 121, "threshold_shift_V": {"mean": -0.14, "standard_error": 0.072}, "added_thickness_angstrom": {"mean": 1.69, "standard_error": 0.028}, "slab_gap_r2SCAN_plus_HSE06_opening_eV": {"mean": 3.613, "standard_error": 0.05}, "energy_per_cation_from_crystalline_oxide_eV": {"mean": 0.116, "standard_error": 0.068}, "single_cells_shifts_V": [-0.03, 0.3, 0.33, -0.18, 0.72, 0.33, -1.24, 1.37, 0.24, -1.17, -0.25, 0.25, -0.43, -1.09, 0.48, -0.93, -0.57, 1.35, -0.01, 0.16, -1.11, -0.53, 0.52, -0.77, -0.16, 0.27, -0.32, -0.4, 0.6, 0.22, -0.26, -0.52, -0.09, 0.65, 0.05, 0.69, 0.41, 0.11, -0.7, 0.63, -1.92, 0.36, 0.52, -0.11, -0.77, -0.95, -0.29, 1.2, -2.14, -1.32, 1.63, -0.62, -0.91, -0.28, -0.39, -1.44, 1.42, -0.54, 1.52, -0.14, -0.27, -0.18, 0.08, -0.52, -0.99, 0.08, -2.39, -0.8, 0.16, -1.21, 0.31, 0.16, -0.42, -0.59, 0.32, -0.04, 0.08, -0.47, 0.46, 0.6, 0.47, -0.59, -0.03, 0.25, -1.77, 0.37, 1.51, 0.62, 1.14, 2.19, -0.3, -1.13, -0.84, -1.91, 0.58, -0.4, -0.45, 0.03, 0.24, 0.62, -0.46, -0.55, -0.38, -1.17, 0.29, 0.03, -0.31, -0.02, 0.27, 0.13, -0.63, -0.86, 0.5, -0.61, -1.01, -1.15, -0.35, -0.24, -0.29, 0.3, 0.8], "report": "Means over 121 cells, each ± its standard error. Learned potentials melted, quenched and relaxed them, and r²SCAN relaxed their middles further.\nLeft out: 7 because the gap was under 0.2 eV.\nThreshold shift from the blank: −0.14 ± 0.07 V. Single cells scatter by 0.79 V, with quartiles of −0.59, −0.14 and +0.32 V.\nThat is a dipole of −0.10 ± 0.05 D for each added cation, counted positive where the hafnia's side is positive.\nFrom the stack with no layer, the shift would be +0.06 ± 0.08 V. At this dose that zero came nearer the measurements, on the three elements that were compared. The two zeros give opposite signs here.\nFormal ionic charges on the same atoms, with no electronic screening, would give −0.34 ± 0.32 V from the blank.\nIn 4 of the cells, HSE06 at fixed atoms moves the shift by −0.03 ± 0.02 V. That isn't included.\nNo measured shift was compared for Ge.\nNo measured shift was compared for V.\nGe: effective coordination number 4.1, with Ge–O bonds of 1.77 Å. Of its oxygens, 28% also bind Si and 65% Hf. Its depths have a standard deviation of 2.0 Å.\nV: effective coordination number 3.8, with V–O bonds of 1.72 Å. Of its oxygens, 20% also bind Si and 67% Hf. Its depths have a standard deviation of 1.5 Å.\nAgainst the stack with no layer, Si–O–Si bridges change by +0.1 ± 0.2 a cell, and oxygens on just one Si by −0.1 ± 0.4. Against the blank, whose HfO₂ itself opens about two bridges, they change by +1.6 ± 0.2 and −3.2 ± 0.4.\nCells with an O–O bond: 2.\nThickness added to the stack with no layer: +1.69 ± 0.03 Å. The melt was held 1.48 Å taller, by an assumed 40.9 Å³ for each added cation with its oxygen, so this thickness mostly repeats an input.\nGap of the whole slab: 3.61 ± 0.05 eV, against 5.12 in the blank. It is r²SCAN's mean of 2.35 eV, plus the 1.26 eV that HSE06 adds in 4 of the cells.\nIn r²SCAN the highest filled state lies 95% on O, with 41% in the two unmelted outer layers. In r²SCAN the lowest empty state lies 69% on V, 27% on O, with 1% in the two unmelted outer layers. A state's shares are as our DFT code divides it among the atoms, and another division would give other shares.\nEnergy to take in a cation from GeO₂ (space group 136, relaxed in r²SCAN in VASP) and V₂O₅ (space group 59, relaxed in r²SCAN in VASP): +0.12 ± 0.07 eV. It includes what the fast quench leaves in the glass.\nThe blank's layer has as many cations as this one. What HSE06 adds to the blank is taken from a blank with eight. No cell was tested for whether bonds still join the silica to the hafnia.\nr²SCAN's root mean square force on the melted atoms was 0.18 eV/Å before it relaxed them. The largest force left in a cell has a median of 0.09 eV/Å, and is at most 2.34.", "run_times": ["melt and quench of 2 cells with the learned potential PET-MAD, 64 runs (157 atoms): 1,964 to 4,456 s each on 4 vCPUs (AMD EPYC, Intel Xeon).", "r²SCAN relaxation in our DFT code, 128 runs (157 atoms): 90 to 927 s each on 16 vCPUs (AMD EPYC, Intel Xeon).", "HSE06 single point in our DFT code, 4 runs (157 atoms): 409 to 701 s each on 16 vCPUs (AMD EPYC)."]}